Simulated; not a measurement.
{"formula": "ZrZn2", "space_group": "Fd-3m", "property": "sound speeds, the Debye temperature, and rough estimates of the thermal conductivity", "method": {"name": "Christoffel's equation for sound, starting from the crystal as relaxed in revTPSS", "program": "VASP 6.6.1", "run_in": "revTPSS", "by_quantity": ["Debye temperature, longitudinal speed of sound, transverse speed of sound: revTPSS, from the elastic constants"], "in_general": "The elastic constants, from strained cells in the ground state's own method, give the speeds and the Debye temperature. Cahill's model gives the conductivity of a glass, and Slack's formula a rough one for the crystal, with no scattering calculated and the anharmonicity guessed from Poisson's ratio. In our test on 51 measured crystals, with r²SCAN's elastic constants, Slack's was typically off by a factor of 2.6, either way. The ground state's own program gives the stresses. Our own scripts fit the elastic constants to them, and apply the published formulas."}, "values": {"longitudinal_sound_speed_of_a_polycrystal_in_km/s": 5.3, "shear_sound_speed_of_a_polycrystal_in_km/s": 3.04, "Debye_mean_of_the_sound_speeds_in_km/s": 3.37, "highest_sound_speed_in_any_direction_in_km/s": 5.33, "lowest_sound_speed_in_any_direction_in_km/s": 2.98, "acoustic_impedance_of_a_polycrystal_in_MRayl": 40.4, "Debye_temperature_from_the_elastic_constants_in_K": 397, "least_lattice_thermal_conductivity_at_300_K_by_Cahill's_model_in_W/(m_K)": 0.89, "lattice_thermal_conductivity_at_300_K_by_Slack's_formula_in_W/(m_K)": null}, "structure": {"origin_choice": 2, "cell": {"a": 7.289}, "sites": [["Zr", "8a", 0.125, 0.125, 0.125], ["Zn", "16d", 0.5, 0.5, 0.5]], "relaxed_in": "revTPSS", "starting_structure": "a measured one from the Crystallography Open Database"}, "notes_on_the_results": {"notes": ["Sound, from the elastic constants by VASP's revTPSS: in a polycrystal 5.30 km/s lengthwise and 3.04 in shear, from a bulk modulus of 121 GPa, a shear modulus of 70.1 GPa and a density of 7.61 g/cm³. Its acoustic impedance is 40.4 MRayl.", "The three waves' speeds in km/s are 5.26, 3.07 and 3.07 along a. Over all directions they range from 2.98 to 5.33.", "Debye temperature: 397 K, from a mean speed of 3.37 km/s, which is over the single crystal's directions and weights the slowest waves most.", "Cahill's model gives 0.89 W/(m K) at 300 K for the conductivity that its lattice would have as a glass, which is roughly the least that it could have.", "In revTPSS it is a metal, whose electrons carry and scatter heat, so Slack's estimate is left out."]}, "run_times": {"this_calculation": ["The learned potential PET-OMat, finite-difference Hessian to precondition DFT's relaxation, 3 runs (6 atoms): 2 to 16 s each on 4 vCPUs (AMD EPYC), summing to 34 s.", "VASP, revTPSS relaxation in a fixed cell for the elastic constants, 2 runs (6 atoms, 13×13×13 k-mesh, spin-polarised, 3 steps): 14 to 22 min each on 32 vCPUs (AMD EPYC).", "VASP, revTPSS relaxation in a fixed cell for the elastic constants (6 atoms, 13×13×13 k-mesh, spin-polarised, 1 step): 4.1 min on 16 vCPUs (Intel Xeon).", "Together these used 20 vCPU-hours."]}}